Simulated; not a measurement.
{"formula": "CsFeF3", "space_group": "C2/c", "property": "magnetic ordering temperature, exchange couplings and magnons", "method": {"name": "r²SCAN+U (U = 2.5 eV on Fe) fit to collinear orders' energies, with a classical Monte Carlo", "program": "The DFT code and UppASD 6.0.2", "known_error": "On oxides and fluorides with a U it was mostly too low, and came within a quarter of the measured ordering temperature for 7 of 9 in our first test but only 1 of 11 in a second, where it gave 0.1 to 2 times the measured one, and it was far too high for a ferromagnetic iodide."}, "notes": ["The couplings are from the energies of collinear orders, with the relaxed crystal held. 13 runs were made, in cells of up to 60 atoms. The k-meshes have 12 to 24 points.", "In a ferrimagnet the Curie–Weiss temperature describes only the susceptibility far above the transition, and says little about the transition itself.", "The Curie–Weiss temperature is much rougher than an ordering temperature, and can have the wrong sign where couplings compete.", "A coupling's neighbours are the number of such pairs that an atom of its first site has, on average.", "With the same couplings, quantum spins S would have mean-field and Curie–Weiss temperatures (S + 1)/S times as large as these classical ones.", "With a U the couplings and magnons may still be too strong. Classical spins order too low, which can hide that in the temperature.", "An element's sites are numbered as they come in the structure.", "The remaining notes are on the crystal's structure and ground state.", "In our tests on five chlorides and bromides, the gap in r²SCAN with a U was up to 1.5 eV too narrow. We have tested no fluoride, whose gap may be several eV too narrow.", "r²SCAN+U can choose the wrong magnetic order, or give one to a crystal that really has none.", "With a U, an order of the d orbitals can distort a crystal far more than it really does."], "values": {"curie_temperature_K": 48, "mean_field_temperature_K": 78, "curie_weiss_temperature_K": -67, "model_keeps_the_order": true, "magnon_bandwidth_meV": 14, "spin_wave_stiffness_meV_Å2": 66, "exchange_stiffness_pJ_per_m": 0.43, "mean_spins_with_what_they_induce_μB": {"Fe1": 4.0, "Fe2": 4.0}, "chief_couplings": [{"pair": "Fe2–Fe2", "distance_Å": 2.91, "neighbours": 1, "spins": "parallel", "J_meV": 1.87}, {"pair": "Fe2–Fe2", "distance_Å": 5.78, "neighbours": 1, "spins": "parallel", "J_meV": -0.33}, {"pair": "Fe1–Fe2", "distance_Å": 4.19, "neighbours": 4, "spins": "opposed", "J_meV": -4.87}, {"pair": "Fe1–Fe2", "distance_Å": 4.27, "neighbours": 2, "spins": "opposed", "J_meV": -4.01}]}, "measured": ["The measured magnetic order is ferrimagnetic, at 4.2 K, from the magnetisation, on a single crystal (McGuire et al., Journal of Applied Physics, 1970).", "A real order can be non-collinear, or repeat over a longer distance than any of the few arrangements that are calculated.", "Measured on CsFeF3 (6H, P63/mmc): Curie temperature 60 K.", "Measured on CsFeF3 (hexagonal, P63/mmc): Curie temperature 62 K (ferrimagnetic ordering).", "Measured on CsFeF3 (6H, P63/mmc): Curie-Weiss temperature -85 K."], "structure": {"cell": {"a": 6.135, "b": 10.73, "c": 14.889, "beta": 90.57}, "sites": [["Cs", "4e", 0, 0.0062, 0.25], ["Cs", "8f", 0.0036, 0.3315, 0.5962], ["Fe", "4a", 0, 0, 0], ["Fe", "8f", 0.0025, 0.3375, 0.1522], ["F", "4e", 0, 0.4827, 0.25], ["F", "8f", 0.0031, 0.1682, 0.0777], ["F", "8f", 0.2144, 0.2673, 0.2443], ["F", "8f", 0.2371, 0.0791, 0.9249], ["F", "8f", 0.2391, 0.4151, 0.419]], "relaxed_in": "r²SCAN+U (U = 2.5 eV on Fe)", "starting_structure": "a measured one from the Crystallography Open Database"}, "ground_state": {"method": "r²SCAN+U", "program": "dft", "energy_above_hull_meV_per_atom": 0, "magnetic_order": "ferrimagnetic"}, "notes_on_the_results": {"notes": ["They are fitted to E = −Σ J e·e over pairs of unit vectors, so a positive J favours parallel spins. There are 7 couplings, out to 5.8 Å, which take in those of longer bonds. Of the couplings, 2 are too small to tell from none, and taken as none. The fit misses the energies by 0.08 meV per spin, where those energies span 18 meV per spin.", "All of one atom's couplings add up to: Fe1 +27.5, Fe2 +15.3 meV. In such a sum each counts as positive where it favours this order. In the model, parallel spins lie 18 meV per spin above this order, with the structure held.", "In the model this order is stable against every small turn, so no spiral, canting or other order lies lower.", "The magnons are from linear spin-wave theory without anisotropy. Their stiffness is the geometric mean of three principal values that run from 40 to 90 meV Å².", "The remaining notes are on the crystal's structure and ground state.", "The crystal's relaxation began in space group P6_3/mmc with 30 atoms in the primitive cell, and didn't keep that symmetry."]}, "run_times": {"this_property": ["r²SCAN+U single point, 13 runs (spin-polarised): from 15 s (30 atoms, 24 k-points) to 52 s (60 atoms, 12 k-points) on 16 vCPUs (AMD EPYC), summing to 6.9 min.", "UppASD, classical Heisenberg Monte Carlo temperature scan with the model's ground state and spin waves (6 spins and 16 couplings per cell, supercells of some thousands of spins): 20 s on 16 vCPUs (Intel Xeon).", "Together these used 1.9 vCPU-hours."]}}